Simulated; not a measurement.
{"formula": "Mg2Ni2H5", "space_group": "P4/mmm", "property": "electric field gradients and quadrupole couplings", "method": {"name": "r²SCAN", "program": "dft", "known_error": "In our tests on 74 crystals, 83 quadrupole couplings of various elements lay typically 10% from the measured ones, and within 25% four times in five, though small ones can be far off."}, "notes": ["The gradients are for atoms at rest. Vzz is the tensor's principal value of largest size. A coupling is the size of eQVzz/h, for the isotope's tabulated quadrupole moment Q (Stone, IAEA, INDC(NDS)-0833, 2021). A site's number counts its element's sites in the structure's order.", "Our tests had no ²H."], "caution": "Some of these results are doubtful; see the notes after them.", "structure": {"cell": {"a": 3.217, "c": 6.831}, "sites": [["Mg", "1a", 0, 0, 0], ["Mg", "1b", 0, 0, 0.5], ["Ni", "2h", 0.5, 0.5, 0.2396], ["H", "1c", 0.5, 0.5, 0], ["H", "4i", 0, 0.5, 0.2844]], "relaxed_in": "r²SCAN", "starting_structure": "a calculated one from the Alexandria database"}, "values": {"sites": {"Mg1": {"Vzz_1e21_V_per_m2": 0.55, "asymmetry": 0.0, "Vzz_axis": "along c", "isotope": "25Mg", "quadrupole_coupling_size_MHz": 2.67, "highest_NQR_line_MHz": 0.8}, "Mg2": {"Vzz_1e21_V_per_m2": 0.42, "asymmetry": 0.0, "Vzz_axis": "along c", "isotope": "25Mg", "quadrupole_coupling_size_MHz": 2.02, "highest_NQR_line_MHz": 0.605}, "Ni": {"Vzz_1e21_V_per_m2": null}, "H1": {"Vzz_1e21_V_per_m2": 1.02, "asymmetry": 0.0, "isotope": "2H", "quadrupole_coupling_size_MHz": 0.07, "highest_NQR_line_MHz": 0.053}, "H2": {"Vzz_1e21_V_per_m2": 0.92, "asymmetry": 0.07, "isotope": "2H", "quadrupole_coupling_size_MHz": 0.064, "highest_NQR_line_MHz": 0.049}}}, "ground_state": {"method": "r²SCAN", "program": "dft", "energy_above_hull_meV_per_atom": 38, "magnetic_order": "none"}, "notes_on_the_results": {"notes": ["In 10²¹ V/m², Vzz comes out as −0.35 (asymmetry 0.00) at Ni. That isn't given as a value, since it changes much with the k-points.", "At H1 and H2, a coarser mesh of k-points may change the gradient by up to a quarter, or by 0.04 × 10²¹ V/m² where it is small."]}, "run_times": {"this_property": ["r²SCAN single point with electric field gradients (9 atoms, 5,408 k-points): 8 s on 16 vCPUs (Intel Xeon).", "r²SCAN single point with electric field gradients (9 atoms, 2,700 k-points): 23 s on 4 vCPUs (Intel Xeon).", "Together these used 3.7 vCPU-minutes."]}}